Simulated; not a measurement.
{"formula": "Ag5AuSn2", "space_group": "Pbam", "property": "electric field gradients and quadrupole couplings", "method": {"name": "r²SCAN", "program": "dft", "known_error": "These runs use's own PAW data, which differ from the ground state's."}, "notes": ["The gradients are for atoms at rest. Vzz is the tensor's principal value of largest size. A coupling is the size of eQVzz/h, for the isotope's tabulated quadrupole moment Q (Stone, IAEA, INDC(NDS)-0833, 2021). A site's number counts its element's sites in the structure's order.", "Spin–orbit coupling is left out, which can move the gradients at and beside Au and Sn. In our tests it moved some heavy elements' by next to nothing, and Bi's in Bi₂Se₃ by over half.", "The remaining notes are on the crystal's structure and ground state.", "r²SCAN puts grey tin, the reference for Sn, about 0.1 eV per atom too far below white tin, the metal (against the real difference in Mehl et al., arXiv:2010.07168). So a metal's formation energy can be about 0.1 eV too high for each Sn atom, as our fit to measured intermetallics also finds, with a wide scatter. That changes its energy above the hull only where elemental Sn is a competing phase."], "caution": "Some of these results are doubtful; see the notes after them.", "structure": {"cell": {"a": 6.013, "b": 12.034, "c": 4.172}, "sites": [["Ag", "2a", 0, 0, 0], ["Ag", "4g", 0.0141, 0.2512, 0], ["Ag", "4h", 0.2337, 0.872, 0.5], ["Au", "2c", 0, 0.5, 0], ["Sn", "4h", 0.2371, 0.6219, 0.5]], "relaxed_in": "r²SCAN", "starting_structure": "a calculated one from the Alexandria database"}, "values": {"sites": {"Ag1": {"Vzz_1e21_V_per_m2": -2.52, "asymmetry": 0.14}, "Ag2": {"Vzz_1e21_V_per_m2": -2.36, "asymmetry": 0.07}, "Ag3": {"Vzz_1e21_V_per_m2": -1.92, "asymmetry": 0.49}, "Au": {"Vzz_1e21_V_per_m2": -2.9, "asymmetry": 0.98, "isotope": "197Au", "quadrupole_coupling_size_MHz": 38.3, "highest_NQR_line_MHz": 22.0}, "Sn": {"Vzz_1e21_V_per_m2": null}}}, "ground_state": {"method": "r²SCAN", "program": "dft", "energy_above_hull_meV_per_atom": 56, "magnetic_order": "none"}, "notes_on_the_results": {"notes": ["In 10²¹ V/m², Vzz comes out as +0.43 (asymmetry 0.59) at Sn. That isn't given as a value, since it changes much with the k-points.", "At Au, a coarser mesh of k-points changes the gradient by 12%.", "By Löwdin's projections in the DFT code, Au's d orbitals hold 9.71 electrons, and dxy + dx²−y² − (dxz + dyz)/2 − dz² is −0.07, with z along the axis of Vzz. These counts move charge from anions to cations, so they compare only between sites with like neighbours, and to about 0.03 electron. A positive imbalance makes Vzz more positive, but uneven p orbitals, which aren't counted, often outweigh it.", "The gradient at Au is less sure than the known error says. Those of linear gold(I) were 11 to 38% too small, and those of square-planar gold(III) up to 1.9 mm/s off, most of all where the measured one is near zero.", "At Ag1, Ag2 and Ag3, a coarser mesh of k-points may change the gradient by up to a quarter, or by 0.04 × 10²¹ V/m² where it is small.", "Where the asymmetry is near 1, Vzz's sign and axis say little."]}, "run_times": {"this_property": ["r²SCAN single point with electric field gradients (16 atoms, 616 k-points): 5.1 min on 4 vCPUs (Intel Xeon).", "r²SCAN single point with electric field gradients on a coarser k-mesh as a check (16 atoms, 288 k-points): 74 s on 4 vCPUs (Intel Xeon).", "r²SCAN single point (16 atoms, 288 k-points): 63 s on 16 vCPUs (Intel Xeon).", "Together these used 42 vCPU-minutes."]}}